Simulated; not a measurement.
{"formula": "Ca2Nb2O7", "space_group": "P2_1", "property": "orbital make-up of the electronic states", "method": {"name": "r²SCAN, with Löwdin's projections of the states", "program": "our DFT code", "known_error": "In our tests on 61 crystals, our DFT code and VASP agreed within 0.05 eV on a centre and 1 point on a share nine times in ten, but another choice of orbitals often changes a share by 10 to 60% of itself, and typically moves a centre by 0.1 eV, or by 0.3 for an early metal's d and 0.7 for a metal's p."}, "notes": ["Our DFT code projects the states on free atoms' orbitals, made orthogonal by Löwdin's method, and our own script averages over energy, so counts and shares are approximate.", "A shell's centre is the mean energy of the middle 80% of its filled states, over all its element's atoms, and its marks are the means around their 10% and 90% points. Its count includes its share of the bonds, so a formally empty shell has one too.", "What a shell has below the lowest energy that is counted, as in the 2s bands of N, O and F, is left out, so its count can be short.", "Energies are from the valence-band top, and states are counted down to −12 eV. A shell may have gaps between its marks, so its centre is a mean and needn't be a level. Weight in a distant band can pull a mark far out, and the centre too.", "The shares of the highest filled and the lowest empty state are means over any states that are degenerate with them. Those within 0.3 eV can differ, since a flatter band nearby can outweigh that state.", "The rest of the states lies in shells that aren't named, such as most elements' outer s, or in no orbital, as between the atoms. Most metals' empty p shells aren't projected on, so their neighbours' counts and shares take in part of that weight.", "The empty d shell of Ca is projected on for the shares, and not for the counts.", "The d shell of Ca is wide enough to take in part of the neighbours' states, so its weight in the filled states can be too high.", "The remaining notes are on the crystal's structure and ground state.", "In a wide-gap oxide of Ti, V, Nb, Ta, Mo or W, the gap in r²SCAN is typically 0 to 15% below the measured edge of absorption, by our tests."], "structure": {"cell": {"a": 7.677, "b": 5.484, "c": 13.432, "beta": 98.31}, "sites": [["Ca", "2a", 0.1398, 0, 0.0661], ["Ca", "2a", 0.2299, 0.4196, 0.4143], ["Ca", "2a", 0.2829, 0.9035, 0.6233], ["Ca", "2a", 0.3582, 0.4278, 0.8982], ["Nb", "2a", 0.0323, 0.4177, 0.616], ["Nb", "2a", 0.0784, 0.9368, 0.823], ["Nb", "2a", 0.4119, 0.4411, 0.1742], ["Nb", "2a", 0.474, 0.9172, 0.382], ["O", "2a", 0.0163, 0.0981, 0.6807], ["O", "2a", 0.05, 0.6867, 0.52], ["O", "2a", 0.0731, 0.206, 0.9047], ["O", "2a", 0.1171, 0.6111, 0.7244], ["O", "2a", 0.1358, 0.716, 0.9269], ["O", "2a", 0.1729, 0.3327, 0.1942], ["O", "2a", 0.2225, 0.9837, 0.3899], ["O", "2a", 0.2716, 0.3152, 0.5873], ["O", "2a", 0.3269, 0.0068, 0.8022], ["O", "2a", 0.3664, 0.7328, 0.1148], ["O", "2a", 0.4128, 0.2373, 0.0618], ["O", "2a", 0.4276, 0.5948, 0.3215], ["O", "2a", 0.4608, 0.685, 0.5213], ["O", "2a", 0.4963, 0.6081, 0.7274]], "relaxed_in": "r²SCAN", "starting_structure": "a calculated one from the Materials Project"}, "values": {"filled_shells": {"Nb 4d": {"electrons_per_atom": 2.6, "centre_eV": -3.26, "lower_mark_eV": -4.4, "upper_mark_eV": -1.6}, "O 2p": {"electrons_per_atom": 5.0, "centre_eV": -1.81, "lower_mark_eV": -3.9, "upper_mark_eV": -0.3}}, "shares_within_0.3_eV_of_the_valence_band_top_percent": {"O 2p": 95, "Ca 3d": 2, "Nb 4d": 1, "the rest": 2}, "shares_within_0.3_eV_of_the_conduction_band_bottom_percent": {"Nb 4d": 78, "O 2p": 17, "Ca 3d": 2, "the rest": 2}, "shares_of_the_highest_filled_state_percent": {"O 2p": 96, "Ca 3d": 1, "Nb 4d": 1, "the rest": 2}, "shares_of_the_lowest_empty_state_percent": {"Nb 4d": 80, "O 2p": 15, "Ca 3d": 4, "the rest": 1}}, "ground_state": {"method": "r²SCAN", "program": "our DFT code", "energy_above_hull_meV_per_atom": 0, "magnetic_order": "none"}, "run_times": {"this_property": ["Our DFT code, r²SCAN single point with density of states, 2 runs (44 atoms, 60 k-points, 400-point k-mesh for the density of states): 4.0 to 6.0 min each on 16 vCPUs (AMD EPYC).", "Of these, the runs added for the analysis of the shells used 64 vCPU-minutes.", "Of these, the runs added for the analysis of the band edges used 96 vCPU-minutes."]}}